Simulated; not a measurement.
{"formula": "La2Au4Zn3Ge", "space_group": "P-4m2", "property": "Bader charges", "method": {"name": "r²SCAN, with Bader's analysis of the density", "program": "our DFT code", "known_error": "In our tests on over 100 crystals, our DFT code's and VASP's mean charges of an element differed by 0.01 e in the median, and by about 0.3 e at most, in perchlorates, where our DFT code's match a calculation with all the electrons."}, "notes": ["Sites are numbered by element in the order of the structure's list, and are given only where an element's atoms differ by 0.05 e or more.", "A Bader charge is not an oxidation state: in a salt it's usually smaller, and in an alloy it also counts how the atoms share the space.", "Our own script averages the atoms' charges, and gives any maximum of the density on a bond between two like atoms of a non-metal or metalloid to those atoms.", "Electrons between the atoms, as in an electride, count as an atom's unless the density has a maximum there.", "The values leave out spin–orbit coupling."], "values": {"mean_charges_e": {"La": 1.67, "Au": -1.04, "Zn": 0.27, "Ge": 0.0}, "charges_of_unlike_sites_e": {"Au1": -0.89, "Au2": -0.88, "Au3": -1.19}, "mean_basin_volumes_Å3": {"La": 22.6, "Au": 25.1, "Zn": 14.4, "Ge": 18.3}}, "structure": {"cell": {"a": 4.498, "c": 10.235}, "sites": [["La", "2g", 0, 0.5, 0.2519], ["Au", "1a", 0, 0, 0], ["Au", "1b", 0.5, 0.5, 0], ["Au", "2g", 0, 0.5, 0.6289], ["Zn", "1c", 0.5, 0.5, 0.5], ["Zn", "2g", 0, 0.5, 0.8748], ["Ge", "1d", 0, 0, 0.5]], "relaxed_in": "r²SCAN", "starting_structure": "a calculated one from the Alexandria database"}, "ground_state": {"method": "r²SCAN", "program": "our DFT code", "energy_above_hull_meV_per_atom": 56, "magnetic_order": "none"}, "run_times": {"this_property": ["Our DFT code, r²SCAN single point with Bader charges (10 atoms, 432 k-points): 50 s on 4 vCPUs (AMD EPYC)."]}}